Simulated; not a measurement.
{"material": "amorphous MgAl₂O₄", "defect": "Y in place of Al", "method": "These results are calculated by density functional theory, in the hybrid HSE06 unless a key names another functional. The film is modelled by 6 periodic cells, with no surface, which were chosen from 8 for a low energy and a wide gap. First the learned potential PET-MAD-S 1.6 quenched them from the melt at about 60 K/ps, with springs to keep hot anions from pairing. r²SCAN then aged each by keeping whichever of over 100 local disturbances lowered it, and r²SCAN+rVV10 relaxed it to zero stress. Plain r²SCAN then relaxed its atoms once more. Each site is a random Al atom of a cell. The film only relaxes about the defect, and isn't melted or annealed with it, so an impurity that was there during growth may be bonded otherwise. Our plane-wave PAW DFT code relaxed each charge at fixed volume and spin, first in r²SCAN (500 eV) from distorted starts and from the neighbouring charges' structures, and then in HSE06 (450 eV) from the best of those, at the k-point (¼, ¼, ¼), with Γ too for the band edges. Spin–orbit coupling and zero-point motion are left out. Charged cells have Kumagai and Oba's correction, and vertical levels that of Gake et al., both in our own code, with the film's dielectric constants from perturbation theory in r²SCAN, at Γ in one to three of its cells.", "known_error": "In our tests, mostly on vacancies, H and main-group guests in oxides and nitrides, a site's thermodynamic level in HSE06 moved by 0.05 eV in VASP at the same structures (root mean square), by 0.2 in a cell four times as large, and by 0.2 with 60% more starts, which moved a mean of six sites by 0.1. Most hardly moved, and a few by 1 eV or more. Those starts moved HSE06's vertical levels by 0.4 eV, and formation energies in both HSE06 and r²SCAN by 0.2, apart from two sites in Si₃N₄. Where we compared them, HSE06's gaps of such cells lay from about 1.5 eV under measured ones (SiO₂ and AlN) to about 1 over (Nb₂O₅), so whether a level near an edge is in a real film's gap isn't settled.", "check_against_measurements": "In HSE06, eleven vertical levels in amorphous oxides were 0.9 eV from measured absorption, photoemission and detrapping energies (root mean square), which misses our bar of 0.6, though an absorption also has the attraction that these leave out. The error in a change was 1.2 eV, against 2.1 for predicting none. HSE06's thermodynamic levels in two silicate glasses failed against redox potentials in melts: under 80% of pairs were in order, and changes were worse than predicting none. A melt compensates each charge and these cells don't, and the errors follow the defect's charge, by about 1 eV for each unit.", "definitions": "A level is the Fermi level at which two relaxed charges are equal in energy, whatever barrier lies between them. A vertical level keeps the atoms of its first charge, and has no attraction between electron and hole. Each method's edges are its own highest filled and lowest empty levels of the same cell with nothing added. They can be tail states, and they and the film's own traps can lie on the miscoordinated atoms that a fast quench leaves. U is the level at which a charge gains an electron less that at which it loses one. It is given only at sites where every carrier is on or beside the defect, and the spin on the Y changes in both steps with no bond between anions made or broken, so its mean needn't be the difference of the mean levels. A carrier counts as spread if under about half of it lies in a sphere of 15 atoms' volume. So small a cell can't hold a shallow, hydrogen-like state. A state with no unpaired electron is spin-restricted. Each method has its own state of each charge, which is the lowest that it found, except that one with a spread carrier has to be 0.7 eV lower to count, and one with a carrier trapped elsewhere 0.5 eV. Charges that weren't tried can be lower, as the film itself can trap further carriers. A bond is any contact within 0.45 Å of the covalent radii's sum that no third atom bridges at over 80°. Formation energies have the Fermi level at the method's own valence edge, and exchange atoms with hcp Y and fcc Al. They leave out what the glass itself gained, where undoing the defect shows a gain. If the Y held all the change, its formal valence would be the charge plus 3. An atom's spin or share is that in its Voronoi cell.", "charges_tried": ["+1", "0", "−1"], "site": "2 of 6", "place_angstrom": [1.58, 4.3, 8.34], "bonds_of_the_Al_that_was_there_in_r2scan": "O at 1.77, O at 1.79, O at 1.81, O at 1.89, O at 1.94 Å", "the_host_cells_atoms_by_number_of_bonds_in_r2scan": {"Al": {"4": 19, "5": 10, "6": 1}, "Mg": {"4": 4, "5": 9, "6": 2}, "O": {"3": 37, "4": 21, "5": 2}}, "structure_before_relaxing_made_from_the_r2scan_host": {"lattice_angstrom": [[10.56, -0.087, -0.079], [-0.087, 10.398, -0.064], [-0.079, -0.064, 10.537]], "positions_angstrom": {"Al1": [5.94, 4.64, 3.95], "Al2": [5.95, 8.76, 10.22], "Al3": [5.32, 10.09, 2.38], "Al4": [1.57, 4.06, 5.1], "Al5": [8.89, 0.0, 6.68], "Al6": [9.71, 3.0, 6.85], "Al7": [7.87, 10.24, 4.1], "Al8": [3.29, 1.62, 6.0], "Al9": [7.21, 6.09, 9.44], "Al10": [3.18, 3.06, 10.16], "Al11": [3.85, 9.22, 8.39], "Al12": [7.29, 5.31, 6.71], "Al13": [7.19, 7.39, 4.43], "Al14": [5.62, 9.8, 5.71], "Al15": [7.66, 0.69, 9.35], "Al16": [3.23, 5.03, 2.87], "Al17": [1.91, 7.24, 1.39], "Al18": [8.94, 4.17, 0.92], "Al19": [9.5, 0.74, 1.58], "Al20": [7.02, 2.3, 2.41], "Al21": [2.99, 9.63, 4.07], "Al22": [2.11, 7.1, 7.51], "Al23": [0.29, 9.25, 0.01], "Al24": [0.28, 5.65, 2.69], "Al25": [8.62, 8.23, 8.34], "Al26": [1.85, 6.88, 4.58], "Al27": [1.07, 2.92, 1.7], "Al28": [1.96, 0.83, 8.61], "Al29": [5.17, 1.2, 8.77], "Mg30": [10.23, 6.02, 9.62], "Mg31": [6.69, 2.31, 6.57], "Mg32": [3.83, 2.1, 2.9], "Mg33": [4.25, 4.38, 7.03], "Mg34": [10.3, 2.08, 9.4], "Mg35": [4.41, 6.1, 9.24], "Mg36": [8.94, 4.28, 4.41], "Mg37": [4.57, 6.79, 5.51], "Mg38": [6.35, 3.65, 9.91], "Mg39": [0.56, 1.37, 4.51], "Mg40": [9.75, 6.82, 6.17], "Mg41": [5.39, 6.77, 1.65], "Mg42": [0.98, 9.42, 6.35], "Mg43": [2.75, 0.15, 0.73], "Mg44": [10.33, 8.89, 3.32], "O45": [0.87, 0.31, 9.89], "O46": [1.13, 6.06, 8.43], "O47": [6.85, 2.01, 8.51], "O48": [5.71, 8.7, 1.39], "O49": [0.41, 5.51, 4.59], "O50": [5.92, 5.77, 0.06], "O51": [4.77, 2.57, 9.85], "O52": [8.52, 5.19, 10.15], "O53": [1.61, 4.31, 2.65], "O54": [6.11, 6.34, 3.42], "O55": [0.61, 6.15, 0.96], "O56": [1.29, 9.89, 4.38], "O57": [5.68, 4.97, 5.69], "O58": [5.03, 10.1, 7.43], "O59": [9.62, 1.39, 7.53], "O60": [6.12, 9.73, 3.87], "O61": [10.45, 3.32, 0.46], "O62": [2.68, 2.33, 1.16], "O63": [8.12, 0.9, 2.69], "O64": [4.63, 2.36, 6.94], "O65": [4.52, 8.06, 9.48], "O66": [2.53, 2.45, 4.56], "O67": [10.39, 3.8, 8.21], "O68": [9.96, 8.0, 9.45], "O69": [9.0, 1.08, -0.07], "O70": [9.61, 8.75, 6.77], "O71": [0.25, 1.66, 2.55], "O72": [1.13, 7.42, 6.07], "O73": [-0.03, 3.13, 5.34], "O74": [9.53, 0.26, 4.97], "O75": [7.96, 9.85, 8.13], "O76": [8.36, 6.48, 7.75], "O77": [3.07, 4.66, 9.46], "O78": [8.13, 3.71, 6.42], "O79": [8.14, 6.05, 5.21], "O80": [3.52, 0.34, 9.36], "O81": [7.22, 0.48, 5.85], "O82": [3.3, 7.98, 4.54], "O83": [6.11, 8.03, 5.73], "O84": [5.53, 1.43, 2.25], "O85": [2.94, 5.44, 4.57], "O86": [2.28, 4.03, 6.73], "O87": [1.94, 0.85, 6.87], "O88": [2.26, 8.82, 7.86], "O89": [4.11, 0.25, 5.17], "O90": [1.86, 2.53, 9.07], "O91": [3.5, 10.23, 2.47], "O92": [10.05, 9.51, 1.48], "O93": [7.49, 3.19, 0.99], "O94": [1.05, 7.36, 3.04], "O95": [9.29, 4.79, 2.52], "O96": [6.24, 5.06, 8.22], "O97": [1.91, 8.72, 0.55], "O98": [3.41, 6.4, 1.8], "O99": [7.15, 3.38, 3.81], "O100": [6.13, 0.09, 10.0], "O101": [7.28, 7.84, 9.6], "O102": [3.73, 6.42, 7.29], "O103": [4.6, 3.99, 2.98], "O104": [8.44, 8.5, 3.86], "Y105": [1.58, 4.3, 8.34]}}, "gap_in_hse06_ev": 5.35, "gap_in_r2scan_ev": 4.29, "levels": [{"charges": "+1/0", "above_valence_edge_in_hse06_ev": 0.22, "below_conduction_edge_in_hse06_ev": 5.13, "above_valence_edge_in_r2scan_ev": -0.24, "notes_on_hse06": ["Here the spin changes on the atoms beside the Y, and hardly on the Y itself."]}, {"charges": "0/−1", "above_valence_edge_in_hse06_ev": 5.77, "below_conduction_edge_in_hse06_ev": -0.42, "above_valence_edge_in_r2scan_ev": 4.9, "notes_on_hse06": ["Here it lies above the conduction edge, so charge −1 is at best metastable."]}], "vertical_levels": [{"from_charge": "+1", "to_charge": "0", "above_valence_edge_in_hse06_ev": 1.81, "below_conduction_edge_in_hse06_ev": 3.54}], "states_in_hse06": [{"charge": "+1", "unpaired_electrons": 1, "carriers": "on or beside the defect", "lowest_of_the_charges_tried_at_fermi_levels": "below 0.22 eV", "formation_energy_in_r2scan_ev": 0.65, "correction_included_in_hse06_ev": 0.45, "bonds_of_the_added_Y": "O at 2.13, O at 2.13, O at 2.15, O at 2.19, O at 2.22, O at 2.51 Å", "atoms_with_most_spin": [{"atom": "O67", "spin": 0.8, "from_the_added_atom_angstrom": 2.2, "bonds": "Al at 1.79, Y at 2.22, Mg at 2.25 Å"}], "other_minima": [{"uncorrected_energy_over_this_in_hse06_ev": -0.17, "unpaired_electrons": 1, "carriers": "some trapped elsewhere in the film"}, {"uncorrected_energy_over_this_in_hse06_ev": 0.26, "unpaired_electrons": 1, "carriers": "some trapped elsewhere in the film"}], "unpaired_electrons_tried_in_either_method": [1], "starts": {"HSE06": 3, "r²SCAN": 9}, "largest_force_ev_per_angstrom": 0.023, "relaxed_positions_of_atoms_that_moved_over_0.15_angstrom": {"Al4": [1.68, 3.99, 4.88], "Al6": [9.61, 2.87, 6.68], "Al8": [3.23, 1.78, 6.0], "Al22": [1.9, 7.25, 7.43], "Mg30": [10.15, 6.19, 9.74], "Mg33": [4.51, 4.27, 7.0], "Mg34": [10.27, 1.9, 9.51], "Mg40": [9.76, 6.84, 6.4], "Mg42": [0.84, 9.54, 6.24], "O46": [0.6, 6.27, 8.11], "O66": [2.48, 2.35, 4.36], "O67": [10.19, 3.7, 8.15], "O68": [9.84, 8.07, 9.58], "O72": [1.04, 7.55, 5.92], "O74": [9.56, 0.3, 5.12], "O77": [3.07, 4.7, 9.86], "O86": [2.63, 3.66, 6.43], "O102": [3.36, 6.21, 7.4], "Y105": [1.75, 4.46, 8.2]}}, {"charge": "0", "unpaired_electrons": 0, "lowest_of_the_charges_tried_at_fermi_levels": "above 0.22 eV", "formation_energy_in_r2scan_ev": 0.41, "bonds_of_the_added_Y": "O at 2.09, O at 2.15, O at 2.17, O at 2.18, O at 2.19, O at 2.70 Å", "unpaired_electrons_tried_in_either_method": [0], "starts": {"HSE06": 1, "r²SCAN": 7}, "largest_force_ev_per_angstrom": 0.01, "relaxed_positions_of_atoms_that_moved_over_0.15_angstrom": {"Al4": [1.65, 3.99, 4.91], "Al8": [3.23, 1.81, 6.01], "Al22": [1.98, 7.26, 7.43], "Mg30": [10.14, 6.14, 9.68], "Mg33": [4.49, 4.29, 7.01], "Mg40": [9.84, 6.79, 6.43], "Mg42": [0.88, 9.54, 6.27], "O46": [0.69, 6.36, 8.14], "O66": [2.47, 2.37, 4.37], "O67": [10.22, 3.73, 8.22], "O68": [9.84, 8.06, 9.57], "O72": [1.1, 7.56, 5.93], "O77": [3.06, 4.72, 9.85], "O86": [2.62, 3.67, 6.43], "O102": [3.45, 6.25, 7.37], "Y105": [1.65, 4.42, 8.21]}}, {"charge": "−1", "unpaired_electrons": 1, "carriers": "on or beside the defect", "formation_energy_in_r2scan_ev": 5.32, "correction_included_in_hse06_ev": -0.04, "bonds_of_the_added_Y": "O at 2.10, O at 2.17, O at 2.20, O at 2.22, O at 2.23, O at 2.76 Å", "atoms_with_most_spin": [{"atom": "Al4", "spin": 0.2, "from_the_added_atom_angstrom": 3.1, "bonds": "O at 1.86, O at 1.91, O at 1.91, O at 2.00, O at 2.04 Å"}, {"atom": "Y105", "spin": 0.19}], "unpaired_electrons_tried_in_either_method": [1], "starts": {"HSE06": 1, "r²SCAN": 8}, "largest_force_ev_per_angstrom": 0.032, "relaxed_positions_of_atoms_that_moved_over_0.15_angstrom": {"Al8": [3.26, 1.81, 6.01], "Al22": [1.99, 7.22, 7.39], "Mg30": [10.11, 6.16, 9.7], "Mg31": [6.8, 2.19, 6.64], "Mg33": [4.55, 4.24, 7.08], "Mg40": [9.87, 6.73, 6.49], "Mg42": [0.89, 9.52, 6.26], "O46": [0.74, 6.45, 8.28], "O49": [0.51, 5.44, 4.41], "O53": [1.72, 4.37, 2.44], "O64": [4.82, 2.21, 6.99], "O66": [2.47, 2.42, 4.4], "O67": [10.16, 3.75, 8.29], "O68": [9.76, 8.08, 9.62], "O72": [1.05, 7.54, 5.9], "O77": [3.05, 4.73, 9.82], "O86": [2.75, 3.57, 6.52], "O102": [3.5, 6.28, 7.37], "Y105": [1.59, 4.45, 8.17]}}]}